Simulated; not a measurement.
{"formula": "CaCuGe3", "space_group": "P2/m", "property": "plasma frequency and Fermi velocity", "method": {"name": "r²SCAN", "program": "The DFT code and BoltzTraP2 26.3.1", "known_error": "In our tests on 28 metals, its plasma frequencies missed the measured ones by 13% in the median and were mostly too high, most of all in the magnets Fe and FeSn, at 1.7 and 2.6 times the measured."}, "notes": ["BoltzTraP2 interpolated the bands from 826 irreducible k-points. The sums over the Fermi surface are at 300 K, without spin–orbit coupling. The plasma frequency is Drude's, unscreened. All electrons are taken to have one mean free path λ, which isn't calculated. Correlations that make electrons heavier are left out."], "structure": {"cell": {"a": 4.21, "b": 4.181, "c": 11.128, "beta": 100.97}, "sites": [["Ca", "2m", 0.1704, 0, 0.3364], ["Cu", "2n", 0.4252, 0.5, 0.7783], ["Ge", "2m", 0.3757, 0, 0.8905], ["Ge", "2n", 0.0337, 0.5, 0.1125], ["Ge", "2n", 0.2823, 0.5, 0.5623]], "relaxed_in": "r²SCAN", "starting_structure": "a calculated one from the Alexandria database"}, "values": {"plasma_frequency_eV": 3.81, "rms_fermi_velocity_1e5_m_per_s": 6.25, "resistivity_times_mean_free_path_1e-16_ohm_m2": 23.1, "lowest_plasma_frequency_eV": 2.1, "highest_plasma_frequency_eV": 4.57, "resistivity_times_mean_free_path_along_best_axis_1e-16_ohm_m2": 17.1, "resistivity_times_mean_free_path_along_worst_axis_1e-16_ohm_m2": 56.6}, "ground_state": {"method": "r²SCAN", "program": "dft", "energy_above_hull_meV_per_atom": 61, "magnetic_order": "none"}, "notes_on_the_results": {"notes": ["The plasma frequency is 4.57 eV along b, 4.28 along a and 2.10 normal to the ab plane, with a root mean square of 3.81. On their own k-mesh, these sums have 0.27 states per eV and atom at the Fermi level.", "The resistivity times λ is 17.1 × 10⁻¹⁶ Ω m² along b, 18.6 along a and 56.6 normal to the ab plane, with a harmonic mean of 23.1."]}, "run_times": {"this_property": ["r²SCAN single point with band energies, 5 runs (10 atoms, 240 k-points): from 15 s (bands at 115 k-points) to 29 s (bands at 320 k-points) on 16 vCPUs (AMD EPYC), summing to 1.8 min.", "BoltzTraP2, band interpolation and Boltzmann transport, 3 runs (10 atoms, 5 bands): from 5 s (115 irreducible k-points) to 6 s (826 irreducible k-points) on 4 vCPUs (AMD EPYC), summing to 16 s.", "Together these used 30 vCPU-minutes."]}}